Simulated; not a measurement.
{"formula": "C6H13Cl2NO", "space_group": "P-1", "property": "electric field gradients and quadrupole couplings", "method": {"name": "r²SCAN+rVV10", "program": "dft", "known_error": "In our tests on 74 crystals, 83 quadrupole couplings of various elements lay typically 10% from the measured ones, and within 25% four times in five, though small ones can be far off."}, "notes": ["The gradients are for atoms at rest. Vzz is the tensor's principal value of largest size. A coupling is the size of eQVzz/h, for the isotope's tabulated quadrupole moment Q (Stone, IAEA, INDC(NDS)-0833, 2021). A site's number counts its element's sites in the structure's order.", "Our tests had no ²H, and no ¹⁴N in a molecule. Where water or a CH₃, NH₃ or NH₄ group turns, a measured coupling is an average, and can be far smaller.", "The remaining notes are on the crystal's structure and ground state.", "In a crystal of molecules, the gap in r²SCAN+rVV10 was typically 35 to 45% narrower than by G₀W₀ in our tests."], "caution": "Some of these results are doubtful; see the notes after them.", "structure": {"cell": {"a": 6.906, "b": 7.979, "c": 8.539, "alpha": 64.02, "beta": 84.91, "gamma": 85.1}, "sites": [["C", "2i", 0.1748, 0.2686, 0.4638], ["C", "2i", 0.1951, 0.4401, 0.1463], ["C", "2i", 0.2007, 0.0911, 0.2866], ["C", "2i", 0.2454, 0.4397, 0.4705], ["C", "2i", 0.2615, 0.6046, 0.1669], ["C", "2i", 0.3193, 0.0537, 0.1471], ["H", "2i", 0.0163, 0.2725, 0.4642], ["H", "2i", 0.0366, 0.4432, 0.1465], ["H", "2i", 0.0443, 0.1029, 0.2703], ["H", "2i", 0.186, 0.4496, 0.5887], ["H", "2i", 0.2328, 0.9751, 0.4128], ["H", "2i", 0.2085, 0.7327, 0.0602], ["H", "2i", 0.2273, 0.1406, 0.5716], ["H", "2i", 0.2607, 0.439, 0.026], ["H", "2i", 0.3241, 0.9047, 0.1842], ["H", "2i", 0.4088, 0.2567, 0.2981], ["H", "2i", 0.405, 0.4285, 0.4705], ["H", "2i", 0.4215, 0.6006, 0.162], ["H", "2i", 0.4674, 0.0992, 0.1296], ["O", "2i", 0.1843, 0.6068, 0.3263], ["N", "2i", 0.2548, 0.2628, 0.2973], ["Cl", "2i", 0.2168, 0.1645, 0.935], ["Cl", "2i", 0.3048, 0.7478, 0.7115]], "relaxed_in": "r²SCAN+rVV10", "starting_structure": "a measured one from the Crystallography Open Database"}, "values": {"sites": {"C1": {"Vzz_1e21_V_per_m2": 3.81, "asymmetry": 0.18}, "C2": {"Vzz_1e21_V_per_m2": 3.77, "asymmetry": 0.2}, "C3": {"Vzz_1e21_V_per_m2": 3.74, "asymmetry": 0.47}, "C4": {"Vzz_1e21_V_per_m2": 3.78, "asymmetry": 0.39}, "C5": {"Vzz_1e21_V_per_m2": 3.75, "asymmetry": 0.38}, "C6": {"Vzz_1e21_V_per_m2": 4.82, "asymmetry": 0.27}, "H1": {"Vzz_1e21_V_per_m2": 2.61, "asymmetry": 0.05, "isotope": "2H", "quadrupole_coupling_size_MHz": 0.18, "highest_NQR_line_MHz": 0.137}, "H2": {"Vzz_1e21_V_per_m2": 2.6, "asymmetry": 0.07, "isotope": "2H", "quadrupole_coupling_size_MHz": 0.179, "highest_NQR_line_MHz": 0.138}, "H3": {"Vzz_1e21_V_per_m2": 2.55, "asymmetry": 0.07, "isotope": "2H", "quadrupole_coupling_size_MHz": 0.176, "highest_NQR_line_MHz": 0.135}, "H4": {"Vzz_1e21_V_per_m2": 2.7, "asymmetry": 0.09, "isotope": "2H", "quadrupole_coupling_size_MHz": 0.187, "highest_NQR_line_MHz": 0.145}, "H5": {"Vzz_1e21_V_per_m2": 2.42, "asymmetry": 0.09, "isotope": "2H", "quadrupole_coupling_size_MHz": 0.167, "highest_NQR_line_MHz": 0.129}, "H6": {"Vzz_1e21_V_per_m2": 2.67, "asymmetry": 0.05, "isotope": "2H", "quadrupole_coupling_size_MHz": 0.184, "highest_NQR_line_MHz": 0.141}, "H7": {"Vzz_1e21_V_per_m2": 2.59, "asymmetry": 0.07, "isotope": "2H", "quadrupole_coupling_size_MHz": 0.179, "highest_NQR_line_MHz": 0.137}, "H8": {"Vzz_1e21_V_per_m2": 2.66, "asymmetry": 0.06, "isotope": "2H", "quadrupole_coupling_size_MHz": 0.184, "highest_NQR_line_MHz": 0.14}, "H9": {"Vzz_1e21_V_per_m2": 2.74, "asymmetry": 0.07, "isotope": "2H", "quadrupole_coupling_size_MHz": 0.19, "highest_NQR_line_MHz": 0.145}, "H10": {"Vzz_1e21_V_per_m2": 1.93, "asymmetry": 0.03, "isotope": "2H", "quadrupole_coupling_size_MHz": 0.133, "highest_NQR_line_MHz": 0.101}, "H11": {"Vzz_1e21_V_per_m2": 2.58, "asymmetry": 0.06, "isotope": "2H", "quadrupole_coupling_size_MHz": 0.178, "highest_NQR_line_MHz": 0.136}, "H12": {"Vzz_1e21_V_per_m2": 2.53, "asymmetry": 0.07, "isotope": "2H", "quadrupole_coupling_size_MHz": 0.175, "highest_NQR_line_MHz": 0.134}, "H13": {"Vzz_1e21_V_per_m2": 2.64, "asymmetry": 0.05, "isotope": "2H", "quadrupole_coupling_size_MHz": 0.182, "highest_NQR_line_MHz": 0.139}, "O": {"Vzz_1e21_V_per_m2": -18.9, "asymmetry": 0.86, "isotope": "17O", "quadrupole_coupling_size_MHz": 11.7, "highest_NQR_line_MHz": 3.16}, "N": {"Vzz_1e21_V_per_m2": -2.95, "asymmetry": 0.2, "isotope": "14N", "quadrupole_coupling_size_MHz": 1.46, "highest_NQR_line_MHz": 1.17}, "Cl1": {"Vzz_1e21_V_per_m2": 35.0, "asymmetry": 0.02, "Vzz_axis": "towards a neighbouring C", "isotope": "35Cl", "quadrupole_coupling_size_MHz": 69.1, "highest_NQR_line_MHz": 34.6}, "Cl2": {"Vzz_1e21_V_per_m2": 3.07, "asymmetry": 0.09, "Vzz_axis": "along a (towards a neighbouring H)", "isotope": "35Cl", "quadrupole_coupling_size_MHz": 6.07, "highest_NQR_line_MHz": 3.04}}}, "ground_state": {"method": "r²SCAN+rVV10", "program": "dft", "energy_above_hull_meV_per_atom": 175, "magnetic_order": "none"}, "notes_on_the_results": {"notes": ["By Löwdin's projections, Cl1's p orbital along the axis of Vzz holds 1.30 electrons, and the two across it 1.96 each on average; Cl2's p orbital along the axis of Vzz holds 1.84 electrons, and the two across it 1.93 each on average. These counts move charge from anions to cations, so they compare only between sites with like neighbours, and to about 0.03 electron. In our tests such counts followed large changes of a gradient, but not always those of about 10%.", "Where the asymmetry is near 1, Vzz's sign and axis say little."]}, "run_times": {"this_property": ["r²SCAN+rVV10 single point with electric field gradients (46 atoms, 120 k-points): 23 s on 16 vCPUs (Intel Xeon).", "r²SCAN+rVV10 single point (46 atoms, 120 k-points): 28 s on 16 vCPUs (AMD EPYC).", "Together these used 14 vCPU-minutes."]}}